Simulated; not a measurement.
{"formula": "La6FeCu2", "space_group": "P2_1/c", "property": "Bader charges", "method": {"name": "r²SCAN, with Bader's analysis of the density", "program": "our DFT code", "known_error": "In our tests on over 100 crystals, our DFT code's and VASP's mean charges of an element differed by 0.01 e in the median, and by about 0.3 e at most, in perchlorates, where our DFT code's match a calculation with all the electrons."}, "notes": ["Sites are numbered by element in the order of the structure's list, and are given only where an element's atoms differ by 0.05 e or more.", "A Bader charge is not an oxidation state: in a salt it's usually smaller, and in an alloy it also counts how the atoms share the space.", "Our own script averages the atoms' charges, and gives any maximum of the density on a bond between two like atoms of a non-metal or metalloid to those atoms.", "Electrons between the atoms, as in an electride, count as an atom's unless the density has a maximum there.", "The remaining notes are on the crystal's structure and ground state.", "r²SCAN puts the magnetic metals Cr, Fe and Co too low in energy beside many of their compounds, so one that has been made can seem unstable, most of all where that element is among its competing phases."], "structure": {"cell": {"a": 6.933, "b": 7.366, "c": 12.309, "beta": 121.21}, "sites": [["La", "4e", 0.1151, 0.0405, 0.2524], ["La", "4e", 0.2483, 0.7024, 0.0713], ["La", "4e", 0.3608, 0.1935, 0.0613], ["Fe", "2a", 0, 0, 0], ["Cu", "4e", 0.313, 0.0884, 0.7644]], "relaxed_in": "r²SCAN", "starting_structure": "a calculated one from the Alexandria database"}, "values": {"mean_charges_e": {"La": 0.76, "Fe": -1.43, "Cu": -1.56}, "charges_of_unlike_sites_e": {"La1": 0.79, "La2": 0.73, "La3": 0.75}, "mean_basin_volumes_Å3": {"La": 31.0, "Fe": 22.1, "Cu": 30.4}}, "ground_state": {"method": "r²SCAN", "program": "our DFT code", "energy_above_hull_meV_per_atom": 127, "magnetic_order": "none", "kind_of_order_is_decided_in_this_method": false}, "run_times": {"this_property": ["Our DFT code, r²SCAN single point with Bader charges (18 atoms, 168 k-points): 29 s on 16 vCPUs (AMD EPYC)."]}}